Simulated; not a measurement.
{"formula": "MnPt2Zn8", "space_group": "Immm", "property": "electric field gradients and quadrupole couplings", "method": {"name": "r²SCAN", "program": "dft", "known_error": "These runs use the DFT code's usual PAW data, as the ground state did."}, "notes": ["The gradients are for atoms at rest. Vzz is the tensor's principal value of largest size. A coupling is the size of eQVzz/h, for the isotope's tabulated quadrupole moment Q (Stone, IAEA, INDC(NDS)-0833, 2021). A site's number counts its element's sites in the structure's order.", "Spin–orbit coupling is left out, which can move the gradients at and beside Pt. In our tests it moved some heavy elements' by next to nothing, and Bi's in Bi₂Se₃ by over half.", "We haven't compared a gradient at Pt with measurement, so the known error doesn't cover it.", "The gradients are those of the magnetic state, whose order, uneven filling of the orbitals or slight distortion can give a site a gradient or an asymmetry that the structure's symmetry forbids. Where it makes a site's atoms differ, the largest is given. An NQR line leaves out the hyperfine field of that order, which would split it.", "The remaining notes are on the crystal's structure and ground state.", "r²SCAN can give a metal moments that are too large, or that the real one lacks, and can choose the wrong order."], "caution": "Some of these results are doubtful; see the notes after them.", "values": {"sites": {"Mn": {"Vzz_1e21_V_per_m2": 2.46, "asymmetry": 0.91, "isotope": "55Mn", "quadrupole_coupling_size_MHz": 19.7, "highest_NQR_line_MHz": 5.27}, "Pt": {"Vzz_1e21_V_per_m2": 16.8, "asymmetry": 0.6, "Vzz_axis": "along b"}, "Zn1": {"Vzz_1e21_V_per_m2": -4.06, "asymmetry": 0.05, "isotope": "67Zn", "quadrupole_coupling_size_MHz": 12.0, "highest_NQR_line_MHz": 3.59}, "Zn2": {"Vzz_1e21_V_per_m2": 7.6, "asymmetry": 0.52, "isotope": "67Zn", "quadrupole_coupling_size_MHz": 22.4, "highest_NQR_line_MHz": 6.42}, "Zn3": {"Vzz_1e21_V_per_m2": 3.11, "asymmetry": 0.5, "isotope": "67Zn", "quadrupole_coupling_size_MHz": 9.19, "highest_NQR_line_MHz": 2.64}}}, "structure": {"cell": {"a": 4.289, "b": 7.106, "c": 10.477}, "sites": [["Mn", "2a", 0, 0, 0], ["Pt", "4i", 0, 0, 0.278], ["Zn", "4h", 0, 0.1837, 0.5], ["Zn", "4j", 0.5, 0, 0.1386], ["Zn", "8l", 0, 0.3081, 0.1425]], "relaxed_in": "r²SCAN", "starting_structure": "a calculated one from the Alexandria database"}, "ground_state": {"method": "r²SCAN", "program": "dft", "energy_above_hull_meV_per_atom": 42, "magnetic_order": "antiferromagnetic"}, "notes_on_the_results": {"notes": ["By Löwdin's projections in the DFT code, Pt's d orbitals hold 9.37 electrons, and dxy + dx²−y² − (dxz + dyz)/2 − dz² is −0.06, with z along the axis of Vzz. These counts move charge from anions to cations, so they compare only between sites with like neighbours, and to about 0.03 electron. A positive imbalance makes Vzz more positive, but uneven p orbitals, which aren't counted, often outweigh it.", "The gradient at Pt is what is left of large parts that cancel.", "At Mn, Zn1, Zn2 and Zn3, a coarser mesh of k-points may change the gradient by up to a quarter, or by 0.04 × 10²¹ V/m² where it is small.", "Where the asymmetry is near 1, Vzz's sign and axis say little."]}, "run_times": {"this_property": ["r²SCAN single point with electric field gradients (22 atoms, 600 k-points, spin-polarised): 80 s on 16 vCPUs (Intel Xeon).", "r²SCAN single point with electric field gradients on a coarser k-mesh as a check (22 atoms, 288 k-points, spin-polarised): 1.7 min on 16 vCPUs (Intel Xeon).", "r²SCAN single point (22 atoms, 288 k-points, spin-polarised): 76 s on 16 vCPUs (AMD EPYC).", "Together these used 69 vCPU-minutes."]}}